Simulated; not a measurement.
{"formula": "C16H15BrN2S2", "space_group": "P-1", "property": "relaxed structure and formation energy", "method": {"name": "r²SCAN+rVV10", "program": "dft", "known_error": "On molecular and organic crystals with hydrogen in our tests, none with a Hubbard U, it put 14 formation energies 0.1 eV per atom below their measured enthalpies, and made volumes 5% too small, on average. Its competing phases and elements may have used any of our builds. Put on one zero, their energies agreed within 0.13 meV per atom in nine of ten, but about one magnetic run in fifty ended in another state."}, "notes": ["The hull is built from a list of measured and predicted phases of these elements, in the same method. Most of those were relaxed by a learned potential and then loosely by DFT, which in a few left the potential's cell as it was.", "The formation energy leaves out zero-point energy, which matters with so much hydrogen.", "The cohesive energy is relative to free atoms, and not to free molecules.", "An organic compound can lie far above the hull and still keep, since its bonds change only over high barriers.", "The groups are judged by their atoms' distances, and leave out bonds to metals.", "A label such as C1 counts that element's sites, in the structure's order.", "The formation energy is relative to graphite, H₂ molecules, N₂ molecules, orthorhombic S₈ and solid Br₂.", "Our list of phases has no other structure of this formula, so none was compared.", "In a crystal of molecules, the gap in r²SCAN+rVV10 was typically 35 to 45% narrower than by G₀W₀ in our tests."], "values": {"formation_energy_eV_per_atom": -0.003, "energy_above_hull_meV_per_atom": 220, "cohesive_energy_eV_per_atom": 4.88, "band_gap_eV": 2.9, "gap_is_direct": false, "least_direct_gap_eV": 2.95, "density_g_per_cm3": 1.71, "volume_Å3_per_atom": 10.24, "magnetic_order": "none", "covalent_groups_of_non_metals_per_formula_unit": {"C16H15BrN2S2": 1}, "dimensions_of_bonding": 0, "is_polar": false, "nearest_neighbours_Å": {"C–H": 1.08, "C–N": 1.31, "C–C": 1.35, "C–S": 1.72, "C–Br": 1.87}, "neighbours": {"C1 and C12": "2 C at 1.35 to 1.49 Å (118 to 124° apart) and 1 S at 1.74 to 1.75 Å", "C2": "2 N at 1.31 and 1.37 Å (113° apart) and 1 S at 1.72 Å", "C3, C6, C11 and C13": "2 H at 1.09 to 1.10 Å (106 to 108° apart) and 2 C at 1.48 to 1.53 Å (C–C–C 109 to 112°)", "C4, C5, C14 and C15": "1 H at 1.08 Å and 2 C at 1.38 to 1.40 Å (C–C–C 120 to 122°)", "C7 and C8": "2 C at 1.35 to 1.48 Å and 1 N at 1.39 to 1.40 Å", "C9": "3 C (2 at 1.40 and 1 at 1.46 Å)", "C10": "1 N at 1.38 Å, 1 C at 1.39 Å (N–C–C 106°) and 1 Br at 1.87 Å", "C16": "3 H at 1.09 Å and 1 S at 1.80 Å", "H1, H2, H3, H4, H5, H6, H7, H8, H9, H10, H11, H12, H13, H14 and H15": "1 C at 1.08 to 1.10 Å", "N1": "2 C at 1.31 and 1.39 Å (105° apart)", "N2": "3 C (1 at 1.37, 1 at 1.38 and 1 at 1.40 Å)", "S1 and S2": "2 C at 1.72 to 1.80 Å (90 to 104° apart)", "Br": "1 C at 1.87 Å"}, "lowest_mixture_of_other_formulas": [{"formula": "C", "share_of_atoms": 0.396}, {"formula": "CH4", "space_group": "I-43m", "share_of_atoms": 0.243, "formation_energy_eV_per_atom": -0.258, "structure_is_from": "the Materials Project"}, {"formula": "NH4Br", "space_group": "P-43m", "share_of_atoms": 0.167, "formation_energy_eV_per_atom": -0.6, "structure_is_from": "the Materials Project"}, {"formula": "(NH4)2S5", "space_group": "P2_1/c", "share_of_atoms": 0.156, "formation_energy_eV_per_atom": -0.3, "structure_is_from": "the Materials Project"}, {"formula": "(NH4)2S", "space_group": "Fm-3m", "share_of_atoms": 0.038, "formation_energy_eV_per_atom": -0.377, "structure_is_from": "OQMD"}], "energy_above_that_mixture_meV_per_atom": 220}, "structure": {"cell": {"a": 7.264, "b": 7.456, "c": 14.111, "alpha": 93.76, "beta": 97.33, "gamma": 102.34}, "sites": [["C", "2i", 0.014, 0.3632, 0.1411], ["C", "2i", 0.0249, 0.2318, 0.9783], ["C", "2i", 0.0509, 0.4337, 0.2446], ["C", "2i", 0.0619, 0.9824, 0.3036], ["C", "2i", 0.0994, 0.0699, 0.3956], ["C", "2i", 0.1366, 0.6064, 0.7139], ["C", "2i", 0.1602, 0.6768, 0.9127], ["C", "2i", 0.1602, 0.8828, 0.1517], ["C", "2i", 0.209, 0.9741, 0.249], ["C", "2i", 0.2739, 0.8266, 0.0887], ["C", "2i", 0.2894, 0.5395, 0.7775], ["C", "2i", 0.2866, 0.151, 0.4379], ["C", "2i", 0.3354, 0.6417, 0.8785], ["C", "2i", 0.3948, 0.0604, 0.2909], ["C", "2i", 0.434, 0.1471, 0.3837], ["C", "2i", 0.4278, 0.6736, 0.4136], ["H", "2i", 0.0182, 0.924, 0.565], ["H", "2i", 0.0838, 0.0797, 0.7275], ["H", "2i", 0.1153, 0.5385, 0.6411], ["H", "2i", 0.1112, 0.5827, 0.2531], ["H", "2i", 0.1546, 0.3678, 0.2834], ["H", "2i", 0.1806, 0.7553, 0.7095], ["H", "2i", 0.2391, 0.3921, 0.7831], ["H", "2i", 0.3577, 0.7879, 0.4226], ["H", "2i", 0.3708, 0.561, 0.4548], ["H", "2i", 0.4025, 0.5599, 0.9281], ["H", "2i", 0.4204, 0.5568, 0.7452], ["H", "2i", 0.4045, 0.6243, 0.3378], ["H", "2i", 0.439, 0.7725, 0.8799], ["H", "2i", 0.4197, 0.7894, 0.5868], ["H", "2i", 0.5125, 0.0603, 0.2511], ["N", "2i", 0.0277, 0.1568, 0.892], ["N", "2i", 0.1536, 0.7531, 0.0049], ["S", "2i", 0.1919, 0.3134, 0.0784], ["S", "2i", 0.3183, 0.2497, 0.5569], ["Br", "2i", 0.4647, 0.1674, 0.8969]], "relaxed_in": "r²SCAN+rVV10", "before_relaxation": {"source": "a measured one from the Crystallography Open Database", "space_group": "P-1", "cell": {"a": 7.313, "b": 7.566, "c": 14.454, "alpha": 95.03, "beta": 97.19, "gamma": 101.94}, "sites": [["C", "2i", 0.0175, 0.3634, 0.1366], ["C", "2i", 0.0272, 0.2278, 0.9762], ["C", "2i", 0.056, 0.4365, 0.2385], ["C", "2i", 0.0607, 0.9836, 0.3025], ["C", "2i", 0.0991, 0.0705, 0.3936], ["C", "2i", 0.1308, 0.5964, 0.7208], ["C", "2i", 0.1551, 0.6754, 0.9158], ["C", "2i", 0.1565, 0.8866, 0.1515], ["C", "2i", 0.2059, 0.9782, 0.2479], ["C", "2i", 0.2697, 0.8284, 0.09], ["C", "2i", 0.2819, 0.5326, 0.7835], ["C", "2i", 0.285, 0.1542, 0.4339], ["C", "2i", 0.3302, 0.6399, 0.882], ["C", "2i", 0.3898, 0.0664, 0.288], ["C", "2i", 0.4292, 0.1527, 0.3799], ["C", "2i", 0.4316, 0.6802, 0.4172], ["H", "2i", 0.0014, 0.9267, 0.5709], ["H", "2i", 0.0658, 0.0733, 0.7233], ["H", "2i", 0.111, 0.5295, 0.6571], ["H", "2i", 0.1133, 0.5684, 0.2457], ["H", "2i", 0.1458, 0.3747, 0.2726], ["H", "2i", 0.1735, 0.7276, 0.7156], ["H", "2i", 0.2372, 0.4019, 0.7894], ["H", "2i", 0.3758, 0.7846, 0.4318], ["H", "2i", 0.3813, 0.5815, 0.4528], ["H", "2i", 0.3921, 0.5696, 0.9261], ["H", "2i", 0.3978, 0.5462, 0.7536], ["H", "2i", 0.3999, 0.6385, 0.3498], ["H", "2i", 0.4195, 0.7568, 0.8801], ["H", "2i", 0.4446, 0.7892, 0.5942], ["H", "2i", 0.49, 0.0676, 0.252], ["N", "2i", 0.0318, 0.151, 0.8918], ["N", "2i", 0.1494, 0.7541, 0.0072], ["S", "2i", 0.1945, 0.3106, 0.0748], ["S", "2i", 0.3167, 0.2538, 0.5516], ["Br", "2i", 0.4715, 0.1663, 0.8963]]}}, "measured": ["Measured at 120 K: a = 7.313 Å, b = 7.566 Å, c = 14.454 Å, α = 95.03°, β = 97.19° and γ = 101.94° (Bunev et al., Acta Crystallographica E, 2014; COD 2239490). The relaxed volume is 4.4% smaller. In the measured cell, the relaxed fractional coordinates put every atom but H within 0.14 Å of its measured place, and every H within 0.26 Å. A measured place of H is often rough, above all where it was found with X-rays, which hardly see H and put it too near the atom that it is bonded to."], "notes_on_the_results": {"notes": ["DFT reaches this structure both by itself and after a learned potential has taken the relaxation's first steps. No distortion of lower symmetry was looked for, except any that an order of spins or orbitals brings, so the crystal may be unstable against one.", "The strongest bonds, judged by their lengths, form separate C₁₆H₁₅N₂S₂Br groups, and the shortest contact between those is H–H at 2.23 Å. Between atoms other than H it is N–Br at 3.15 Å.", "No moments survive from a start with parallel spins.", "The band gap is indirect, from the zone-boundary point k = (0.5, 0, 0) to the zone-boundary point k = (0.5, −0.5, 0). The least direct gap lies at the zone-boundary point k = (0.5, 0, −0.5). Here k is in the reciprocal axes of the conventional cell."]}, "run_times": {"relaxation_and_ground_state": ["The learned potential PET-MAD, first guess at the structure, which DFT may not use (72 atoms): 54 s on 4 vCPUs (AMD EPYC).", "r²SCAN+rVV10 single point, 2 runs (72 atoms, spin-polarised): 17 s (12 k-points) and 18 s (18 k-points) on 16 vCPUs (AMD EPYC).", "r²SCAN+rVV10 relaxation, 4 runs (72 atoms): from 12 s (18 k-points, 2 steps) to 40 s (60 k-points, 2 steps) on 16 vCPUs (AMD EPYC), summing to 1.8 min.", "r²SCAN+rVV10 single point with band energies, 2 runs (72 atoms, 18 k-points): 27 s (bands at 73 k-points) and 36 s (bands at 76 k-points) on 16 vCPUs (AMD EPYC).", "Together these used 58 vCPU-minutes."]}}